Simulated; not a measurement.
{"formula": "CrNi2Rh5", "space_group": "I4/mmm", "property": "Bader charges", "method": {"name": "r²SCAN, with Bader's analysis of the density", "program": "our DFT code", "known_error": "In our tests on over 100 crystals, our DFT code's and VASP's mean charges of an element differed by 0.01 e in the median, and by about 0.3 e at most, in perchlorates, where our DFT code's match a calculation with all the electrons."}, "notes": ["A Bader charge is not an oxidation state: in a salt it's usually smaller, and in an alloy it also counts how the atoms share the space.", "Our own script averages the atoms' charges, and gives any maximum of the density on a bond between two like atoms of a non-metal or metalloid to those atoms.", "Electrons between the atoms, as in an electride, count as an atom's unless the density has a maximum there.", "The remaining notes are on the crystal's structure and ground state.", "r²SCAN puts the magnetic metals Cr, Fe and Co too low in energy beside many of their compounds, so one that has been made can seem unstable, most of all where that element is among its competing phases.", "r²SCAN can give a metal moments that are too large, or that the real one lacks, and can choose the wrong order."], "structure": {"cell": {"a": 3.76, "c": 14.654}, "sites": [["Cr", "2a", 0, 0, 0], ["Ni", "4e", 0, 0, 0.2504], ["Rh", "2b", 0, 0, 0.5], ["Rh", "8g", 0, 0.5, 0.1284]], "relaxed_in": "r²SCAN", "starting_structure": "a calculated one from the Alexandria database"}, "values": {"mean_charges_e": {"Cr": 1.03, "Ni": 0.18, "Rh": -0.28}, "mean_basin_volumes_Å3": {"Cr": 9.4, "Ni": 10.6, "Rh": 14.6}}, "ground_state": {"method": "r²SCAN", "program": "our DFT code", "energy_above_hull_meV_per_atom": 25, "magnetic_order": "ferrimagnetic"}, "run_times": {"this_property": ["Our DFT code, r²SCAN single point with Bader charges (8 atoms, 1,125 k-points, spin-polarised): 93 s on 4 vCPUs (AMD EPYC)."]}}